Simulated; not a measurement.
{"formula": "CdSe", "space_group": "F-43m", "property": "the elastic constants, and the bulk, shear and Young's moduli", "method": {"name": "small strains, starting from the crystal as relaxed in PBE+D3", "program": "our DFT code", "run_in": "PBE+D3", "as_run": ["Our DFT code strained the relaxed crystal, in PBE+D3."], "in_general": "The cell is strained slightly along each independent direction, its atoms are relaxed, and the elastic constants are read from the stresses, in the ground state's own method and magnetic order. The moduli are Hill's means for a dense polycrystal at 0 K. They say how a perfect crystal gives at first, and nothing of when it yields or breaks. Our DFT code, VASP or ABINIT gives the forces and stresses, and our own scripts fit the constants to them. Outside our DFT code they also relax the atoms, and they correct VASP's stress for its cutoff."}, "notes": ["Our DFT code strained the relaxed crystal, in PBE+D3."], "structure": {"cell": {"a": 6.111}, "sites": [["Cd", "4a", 0, 0, 0], ["Se", "4c", 0.25, 0.25, 0.25]], "relaxed_in": "PBE+D3", "starting_structure": "a calculated one from the Materials Project"}, "values": {"bulk_modulus_in_GPa": 50, "shear_modulus_in_GPa": 14, "Young's_modulus_in_GPa": 38}, "notes_on_the_results": {"notes": ["Elastic constants in GPa (atoms relaxed under strains of about 1%): C₁₁ = 60.2, C₁₂ = 45.1, C₄₄ = 20.7.", "A polycrystal, by Hill's mean: bulk modulus 50.1 GPa, shear modulus 13.8 GPa, Young's modulus 38.0 GPa, Poisson's ratio 0.37."]}, "run_times": {"this_calculation": ["Our DFT code, PBE+D3 relaxation in a fixed cell for the elastic constants, 2 runs (2 atoms, 1,024 k-points, 3 steps): 9 s each on 4 vCPUs (AMD EPYC)."]}}